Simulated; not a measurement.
{"title": "The residual resistivity of NiAl (CsCl type) with F on sites of Ni, 11.8 for each 100 of all its sites, which is 24% of its Ni sites", "composition, at.%": {"Ni": 38.2, "Al": 50.0, "F": 11.8}, "the perfect crystal": "NiAl (CsCl type), Pm-3m (221)", "series": ["The residual resistivity of NiAl (CsCl type) with F on sites of Ni", "The residual resistivity of NiAl (CsCl type) with defects, about 12 for each 100 of all the crystal's sites", "The residual resistivity of aluminides with F on sites of the other element, about 12 for each 100 of all the crystal's sites"], "method": "The Kubo–Greenwood formula, summed by our own script on the levels and velocities of plane-wave PAW DFT in VASP 6.6.1, in r²SCAN, PBEsol and LDA, all on structures that PBEsol relaxed at 520 eV on 2×2×2 k-points. Each method has one self-consistent run on each cell, on 8 other inequivalent k-points, at 400 eV, with a Gaussian smearing of 0.1 eV and the PBE PAW datasets F, Al and Ni. These cells have no spin, since PBEsol, begun with parallel moments, had kept none over 0.15 μB by the end of its relaxation, though its iterations can lose weak ones. A periodic cell conducts perfectly by itself, so each one's conductivity, as a mean over directions, was summed with an added scattering rate η of 0.1 to 0.5 eV (a Lorentzian's half width), and fitted to 1/(ρ + aη) + cη. The result is the cells' mean ρ, and the extrapolation is our own. The atoms are at rest, so it leaves out phonons, as well as grain boundaries, surfaces, spin–orbit coupling and localisation beyond the cell.", "structures found by": "Three supercells of different shapes each had 106 Ni and 106 Al sites. In each, 25 random Ni atoms were replaced by F. Each cell was shaken and relaxed on the learned potential PET-MAD, and PBEsol then relaxed its atoms and its cell. The disorder is frozen in, and wasn't annealed. We didn't calculate whether the crystal would hold so much, or would hold it in this form, so a real film may instead have other defects, clusters or a second phase.", "our tests": "We compared about 680 of our results with about 3 defects for each 100 sites, in PBEsol, with the dilute limit by another method and program, which they needn't match exactly. In hosts with ample carriers, about 530 defects with no spin gave a median of 0.99 times that limit, with four fifths between 0.78 and 1.22 times, and all between 0.3 and 2.5. Another 70 weak scatterers, whose limit is under 5 µΩ·cm, gave 0.8 to 2.3 times, and 34 that were run with spin 0.2 to 1.9. In semimetals and other hosts with few carriers, 46 gave 0.1 to 3.3 times. That leaves out the cases that we call unresolved and ten whose guests lay in another place, and no larger amount was compared. The functionals share these errors, so their spread is no bound on them.", "lab check": "This method narrowly passed its lab check on crystals. r²SCAN (or PBEsol, for three with moments) was off by a factor of 1.32 on average, where our limit for passing is 1.35, against the measured residual resistivities of 21 crystals with 2 to 26% of vacancies or solutes. It gave 0.6 to 1.3 times the measured value, but 3.5 times for one nitride whose perfect crystal is unstable. It put in the right order all ten pairs that differ only in amount, and whose measured values differ by over 20%. None had interstitials or exchanged atoms, and none was of NiAl, TiN, Ru, Mo, Rh or Ir.", "doubts": ["Some of these results are doubtful; see the notes after them."], "results": {"r²SCAN": {"the residual resistivity, in µΩ·cm": 120, "the same from each cell alone, µΩ·cm": [127, 109, 125], "the same from η of 0.2 to 0.6 eV, µΩ·cm": 122, "the same for the perfect crystal, which should give zero, µΩ·cm": 0.3, "states at the Fermi level, per eV and atom": 0.31, "the perfect crystal's states there": 0.38}, "PBEsol": {"the residual resistivity, in µΩ·cm": 112, "the same from each cell alone, µΩ·cm": [117, 101, 117], "the same from η of 0.2 to 0.6 eV, µΩ·cm": 113, "the same for the perfect crystal, which should give zero, µΩ·cm": 0.3, "states at the Fermi level, per eV and atom": 0.32, "the perfect crystal's states there": 0.39}, "LDA": {"the residual resistivity, in µΩ·cm": 110, "the same from each cell alone, µΩ·cm": [115, 99.2, 115], "the same from η of 0.2 to 0.6 eV, µΩ·cm": 112, "the same for the perfect crystal, which should give zero, µΩ·cm": 0.3, "states at the Fermi level, per eV and atom": 0.32, "the perfect crystal's states there": 0.39}}, "the methods' range, as % of their mean": 9, "the resistivity over the number of defects for each 100 of all the sites, µΩ·cm": {"r²SCAN": 10, "PBEsol": 9.5, "LDA": 9.3}, "each element's rough share of the states at the Fermi level within the atoms' spheres, in r²SCAN, %": {"Ni": 86, "Al": 12, "F": 2}, "the relaxed cells, in PBEsol": {"density, g/cm³": 5.21, "the perfect crystal's density, g/cm³": 6.09, "swelling over the perfect crystal with as many sites, % by volume (unsure by 0.5 points or more)": 4.1, "the largest principal strain of any cell against the perfect crystal, at equal volumes, % (unsure by up to 2 points)": 0.5, "rms move of the atoms from their sites, Å": 0.51, "shortest and typical distance from an atom of the first element to the nearest of the second, Å": {"F–F": [2.21, 2.34], "F–Ni": [2.09, 2.69], "F–Al": [1.79, 1.87], "Ni–Ni": [2.45, 2.74], "Ni–Al": [2.29, 2.41], "Al–Al": [2.59, 2.77]}}, "the first cell": {"vectors, Å": [[0.021, -11.624, 5.788], [2.903, -5.817, -11.576], [14.509, 2.885, 2.904]], "atoms, Å": [["F", 2.96, -13.78, -3.5], ["F", 3.02, -12.16, -5.15], ["F", 2.98, -9.08, -9.32], ["F", 1.52, -5.81, -4.1], ["F", 3.69, -4.94, -2.9], ["F", 1.85, -3.72, -2.91], ["F", 6.61, -11.68, 2.58], ["F", 5.56, -7.18, -5.99], ["F", 5.19, -8.81, 5.88], ["F", 3.81, -5.88, -5.0], ["F", 4.98, -6.05, 2.78], ["F", 5.4, -4.59, -6.1], ["F", 5.8, -2.4, 0.43], ["F", 8.04, -11.39, -2.75], ["F", 7.35, -3.3, -5.76], ["F", 12.7, -11.38, -5.7], ["F", 14.47, -9.78, -4.93], ["F", 11.62, -2.45, 1.66], ["F", 11.57, -2.58, 4.17], ["F", 11.61, -1.1, -0.29], ["F", 14.46, -12.0, -4.23], ["F", 11.62, -4.82, 4.56], ["F", 14.4, -4.35, -2.58], ["F", 14.06, -2.95, -4.58], ["F", 16.13, -2.87, -3.59], ["Al", 4.31, -10.22, -7.1], ["Al", 4.48, -16.05, -4.55], ["Al", 4.46, -13.12, -4.42], ["Al", 4.51, -13.12, -1.47], ["Al", 4.43, -10.16, -4.41], ["Al", 4.47, -10.11, -1.45], ["Al", 4.44, -10.24, 1.36], ["Al", 4.55, -10.31, 4.16], ["Al", 4.4, -7.47, -7.51], ["Al", 4.48, -7.43, -4.38], ["Al", 4.37, -7.29, -1.46], ["Al", 4.41, -7.33, 1.39], ["Al", 4.52, -7.26, 4.28], ["Al", 4.35, -4.15, -7.58], ["Al", 4.47, -4.23, -4.47], ["Al", 4.46, -4.3, -1.36], ["Al", 4.47, -4.41, 1.49], ["Al", 7.18, -10.03, -7.12], ["Al", 4.45, -13.15, 1.4], ["Al", 4.37, -1.59, -1.65], ["Al", 4.42, -1.49, 1.37], ["Al", 7.35, -15.99, -4.45], ["Al", 7.47, -13.14, -4.47], ["Al", 7.39, -13.0, -1.59], ["Al", 7.26, -10.09, -4.36], ["Al", 7.32, -10.14, -1.47], ["Al", 7.29, -10.23, 1.44], ["Al", 7.29, -10.11, 4.39], ["Al", 7.29, -7.22, -7.25], ["Al", 7.42, -7.25, -4.27], ["Al", 7.37, -7.3, -1.38], ["Al", 7.3, -7.29, 1.44], ["Al", 7.31, -7.23, 4.38], ["Al", 10.21, -13.02, -4.37], ["Al", 7.31, -4.4, -7.32], ["Al", 7.38, -4.48, -4.23], ["Al", 7.29, -4.37, -1.36], ["Al", 7.2, -4.45, 1.46], ["Al", 7.18, -4.44, 4.32], ["Al", 7.25, -13.13, 1.41], ["Al", 7.23, -1.51, -1.44], ["Al", 7.27, -1.47, 1.48], ["Al", 10.2, -7.23, -7.29], ["Al", 10.25, -4.37, -10.09], ["Al", 10.09, -13.13, -1.4], ["Al", 10.15, -10.21, -4.29], ["Al", 10.21, -10.2, -1.42], ["Al", 10.21, -10.2, 1.42], ["Al", 10.2, -10.23, 4.34], ["Al", 10.24, -7.21, -4.28], ["Al", 10.2, -7.27, -1.37], ["Al", 10.11, -7.39, 1.38], ["Al", 10.12, -7.41, 4.24], ["Al", 13.01, -13.17, -4.28], ["Al", 10.16, -4.4, -7.23], ["Al", 10.12, -4.37, -4.35], ["Al", 10.16, -4.31, -1.33], ["Al", 10.13, -4.42, 1.45], ["Al", 9.85, -4.42, 4.35], ["Al", 10.11, -1.53, -4.37], ["Al", 10.15, -1.5, -1.4], ["Al", 10.05, -1.46, 1.52], ["Al", 13.03, -7.26, -7.16], ["Al", 10.18, 1.35, 1.43], ["Al", 13.14, -13.1, -1.46], ["Al", 12.84, -10.14, -4.25], ["Al", 13.06, -10.22, -1.44], ["Al", 13.06, -10.16, 1.4], ["Al", 13.02, -10.17, 4.3], ["Al", 13.09, -7.2, -4.27], ["Al", 13.09, -7.16, -1.4], ["Al", 13.11, -7.36, 1.42], ["Al", 13.07, -7.35, 4.33], ["Al", 13.02, -7.34, 7.14], ["Al", 13.06, -4.32, -7.19], ["Al", 13.02, -4.44, -4.27], ["Al", 12.93, -4.24, -1.28], ["Al", 13.11, -4.5, 1.56], ["Al", 13.35, -4.44, 4.35], ["Al", 16.18, -10.07, -4.26], ["Al", 13.04, -1.45, -4.35], ["Al", 13.08, -1.51, -1.46], ["Al", 13.18, -1.42, 1.61], ["Al", 13.08, -1.45, 4.5], ["Al", 12.94, 1.44, 1.35], ["Al", 15.93, -4.24, -7.13], ["Al", 15.93, -13.1, -1.52], ["Al", 15.87, -10.34, -1.59], ["Al", 15.97, -10.11, 1.44], ["Al", 1.48, -12.96, 1.35], ["Al", 15.87, -7.26, -4.23], ["Al", 16.0, -7.36, -1.44], ["Al", 1.46, -10.17, -1.4], ["Al", 1.55, -10.2, 1.41], ["Al", 1.6, -10.27, 4.25], ["Al", 16.29, -4.53, -4.49], ["Al", 15.9, -4.72, -1.52], ["Al", 1.53, -7.3, -1.38], ["Al", 1.64, -7.34, 1.47], ["Al", 4.49, -13.14, -7.34], ["Al", 16.2, -1.3, -4.61], ["Al", 1.49, -4.11, -4.66], ["Al", 1.44, -4.37, -1.24], ["Al", 1.48, -4.27, 1.49], ["Al", 1.53, -1.37, -1.49], ["Al", 4.46, -7.19, -10.31], ["Ni", 0.1, -5.96, 2.85], ["Ni", 14.43, -8.75, 8.63], ["Ni", 2.94, -14.79, -6.1], ["Ni", 2.95, -11.37, -2.68], ["Ni", 3.08, -11.69, -0.04], ["Ni", 2.97, -11.66, 2.79], ["Ni", 2.92, -8.81, -5.76], ["Ni", 2.94, -8.75, -2.95], ["Ni", 2.97, -8.79, -0.05], ["Ni", 3.12, -8.81, 2.9], ["Ni", 3.12, -5.78, -8.9], ["Ni", 2.98, -5.77, 0.11], ["Ni", 2.66, -5.62, 2.96], ["Ni", 2.92, -14.38, -0.12], ["Ni", 2.84, -2.92, 0.01], ["Ni", 3.23, -0.05, -0.15], ["Ni", 5.63, -14.51, -5.86], ["Ni", 6.07, -14.49, -3.04], ["Ni", 6.05, -11.7, -5.79], ["Ni", 5.56, -11.63, -3.0], ["Ni", 5.93, -11.64, -0.2], ["Ni", 6.03, -8.73, -8.8], ["Ni", 5.93, -8.65, -2.86], ["Ni", 5.88, -8.73, 0.03], ["Ni", 5.89, -8.78, 2.8], ["Ni", 5.85, -5.83, -8.85], ["Ni", 6.08, -5.93, -2.8], ["Ni", 5.79, -5.87, -0.11], ["Ni", 5.96, -3.02, -2.92], ["Ni", 5.83, -2.9, 3.06], ["Ni", 5.92, 0.06, -0.01], ["Ni", 8.78, -14.59, -2.87], ["Ni", 8.71, -11.53, -5.79], ["Ni", 8.71, -11.65, 0.11], ["Ni", 9.02, -11.67, 2.94], ["Ni", 8.79, -8.7, -5.74], ["Ni", 8.85, -8.61, -2.88], ["Ni", 8.75, -8.85, -0.04], ["Ni", 8.63, -8.8, 2.87], ["Ni", 8.81, -8.77, 5.81], ["Ni", 8.7, -5.81, -8.77], ["Ni", 8.79, -5.95, -5.82], ["Ni", 8.84, -5.81, -2.77], ["Ni", 8.7, -5.82, 0.06], ["Ni", 8.78, -5.89, 2.83], ["Ni", 8.68, -2.93, -2.81], ["Ni", 8.77, -2.91, 0.08], ["Ni", 8.56, -2.99, 2.87], ["Ni", 8.57, -0.05, -0.06], ["Ni", 11.57, -14.51, -2.83], ["Ni", 11.59, -11.68, -2.78], ["Ni", 11.63, -11.73, -0.05], ["Ni", 11.68, -11.66, 2.75], ["Ni", 11.5, -8.61, -5.79], ["Ni", 11.64, -8.67, -2.84], ["Ni", 11.66, -8.7, -0.02], ["Ni", 11.61, -8.75, 2.87], ["Ni", 11.54, -8.76, 5.74], ["Ni", 11.75, -5.82, -8.65], ["Ni", 11.62, -5.79, -5.77], ["Ni", 11.54, -5.72, -2.76], ["Ni", 11.62, -5.83, 0.05], ["Ni", 11.55, -6.05, 2.66], ["Ni", 11.5, -2.94, -5.8], ["Ni", 11.49, -2.93, -2.93], ["Ni", 11.71, 0.17, 3.07], ["Ni", 14.49, -14.64, -2.92], ["Ni", 14.49, -11.62, 0.04], ["Ni", 14.49, -11.56, 2.86], ["Ni", 14.41, -8.62, -2.7], ["Ni", 14.61, -8.8, -0.05], ["Ni", 14.48, -8.76, 2.87], ["Ni", 14.56, -8.77, 5.79], ["Ni", 14.46, -5.78, -5.77], ["Ni", 14.57, -5.83, 0.14], ["Ni", 14.54, -5.94, 2.96], ["Ni", 14.62, -5.92, 5.75], ["Ni", 14.34, -3.0, 0.3], ["Ni", 14.64, -2.96, 2.98], ["Ni", 14.37, 0.14, -0.09], ["Ni", 14.51, 0.21, 2.66]]}, "notes_on_the_results": {"doubts": ["In the relaxation up to 12% of a cell's atoms on sites moved by over 0.6 Å, so the lattice has partly rebuilt itself, and the name says only how it began."]}, "run_times": ["relaxations with the learned potential PET-MAD, and not DFT, 4 runs (212 atoms): 32 to 214 s each on 4 vCPUs (AMD EPYC).", "PBEsol test for moments, in VASP, 4 runs (212 atoms): 1,616 to 2,279 s each on 32 vCPUs (AMD EPYC, Intel Xeon).", "PBEsol relaxation, in VASP, 6 runs (212 atoms): 691 to 6,655 s each on 32 vCPUs (AMD EPYC, Intel Xeon).", "r²SCAN single point with optical matrix elements, in VASP, 6 runs (212 atoms): 1,866 to 4,909 s each on 32 vCPUs (AMD EPYC).", "PBEsol single point with optical matrix elements, in VASP, 6 runs (212 atoms): 1,290 to 2,583 s each on 32 vCPUs (AMD EPYC, Intel Xeon).", "LDA single point with optical matrix elements, in VASP, 6 runs (212 atoms): 933 to 2,361 s each on 32 vCPUs (AMD EPYC, Intel Xeon)."]}